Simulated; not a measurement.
{"material": "amorphous SiO₂/largely crystalline HfO₂ with an oxide layer of 75% Dy and 25% Ce", "family": "dipole layers between amorphous silica and largely crystalline hafnia", "design": {"dopant": "Ce", "codopant": "Dy", "share": 75}, "added_cations_1e14_per_cm2": {"Ce": 1.81, "Dy": 5.44}, "method": "Learned potentials made this structure. NEP89 quenched the two films, and PET-MAD relaxed them, and then, with every mass set to 25 u, melted the middle of the stack at 5000 K, held it at 3200 K for 4.5 ps, cooled it to 1400 K in 9 ps and then to 100 K, and relaxed it. r²SCAN in our DFT code at 500 eV (PAW, Γ point, dipole correction) then relaxed it for up to 12 steps, towards 0.12 eV/Å. Atoms tagged 0 stayed where the potentials put them, and those tagged 2 moved as one body. The undoped stacks' and crystalline oxides' values were calculated beforehand in our DFT code, with the same PAW files. A threshold shift is the vacuum step of a blank, which is the same stack with a layer of HfO₂, less this stack's. The learned potential is poor for open 4f shells, so it melted Y in place of Dy, and only the DFT relaxation tells the two apart. There Dy is trivalent, with its 4f electrons held in the core, so their levels are left out of the gap.", "check_against_measurements": "This method missed its check: for six elements, differences between mean shifts were 0.32 V off, where 0.25 was allowed and predicting no change gives 0.44. That supports a large change's direction, and not its size. The other quantities are unchecked. No measured shift was compared for Ce. Measured with Dy alone, in other stacks: about −0.25 V from a 1 nm cap, of which an unknown share reached the interface (Van Elshocht et al., Journal of Vacuum Science and Technology B 27, 209, 2009).", "limits": "There is no silicon channel, gate metal or fixed charge, and the layer was put at the interface by hand. The potentials have no explicit long-range electrostatics. PET-MAD's energies favour large dipoles more than r²SCAN's do, so it probably exaggerates differences between layers. The slab's free faces can set its gap. The melt's height is fixed by an assumed volume for each oxide, which the added thickness mostly repeats.", "note": "This is one small glass. Its step scatters from glass to glass by 0.6 to 1.2 V, depending on the layer, so only the mean of many is a prediction. A state's shares are as our DFT code divides it among the atoms, and another division would give other shares.", "caution": "Some of these results are doubtful; see the notes after them.", "zero_of_the_shifts": "The blank only adds HfO₂ to HfO₂, which should shift nothing, yet its vacuum step lies 0.26 ± 0.05 V from that of the stack with no layer, for an unknown cause. So the zero of these shifts is unsure by about that much, and those from the blank were mostly more negative than the measured ones.", "threshold_shift_of_all_cells_V": {"mean": -0.515, "standard_error": 0.065, "cells": 123, "mean_from_the_stack_with_no_layer": -0.246}, "r2SCAN": {"vacuum_step_hafnia_less_silica_eV": -0.845, "slab_gap_eV": 1.07, "highest_filled_state_shares": {"Si": 0.0, "O": 0.95, "Hf": 0.04, "Dy": 0.0, "Ce": 0.0}, "lowest_empty_state_shares": {"Si": 0.0, "O": 0.04, "Hf": 0.0, "Dy": 0.0, "Ce": 0.95}, "threshold_shift_V": 0.224, "largest_force_left_eV_per_angstrom": 0.24, "dopants": {"Ce": {"effective_coordination_number": 4.95, "oxygen_bond_angstrom": 2.222, "share_of_its_oxygens_on_Si": 0.64, "share_of_its_oxygens_on_Hf": 0.45}, "Dy": {"effective_coordination_number": 5.51, "oxygen_bond_angstrom": 2.289, "share_of_its_oxygens_on_Si": 0.5, "share_of_its_oxygens_on_Hf": 0.67}}, "Si_O_Si_bridges": 39, "oxygens_on_one_Si": 18, "O_O_bonds": 0}, "structure_from_the_learned_potentials": {"cell_angstrom": [10.5, 10.5, 30.0], "elements": "Si O O Si Si O O O O Si O O O Si O Si O Si O O O O Si O Si Si Si Si O O Si O O O Si Si Si Si O O O O Si O O O Si O O O O O O O O Si O O O O O O O O O Si O Si O Si O Si O O O Hf O O Hf O Hf Hf Hf O O Hf Hf O Hf O O O Hf O Hf O O O O O Hf Hf O O Hf O Hf O O O O O O Hf Hf O O Hf O O O O O Hf O Hf O O O Hf O Hf O O O Hf Hf O O Hf O O O O O O O O Dy Ce O O O O O O Dy O Dy Dy O Ce Dy Dy O", "tags": "011110101110101011011100011100110011010010000101001111111101111000100001212211212121211222211211112122212211112111122122121122222212211212112121111111111111111111111", "positions_angstrom": [[6.169, 8.598, 8.757], [0.834, 9.734, 12.667], [9.931, 3.203, 9.916], [8.304, 0.886, 11.789], [9.331, 4.176, 13.953], [3.147, 6.063, 6.998], [2.97, 5.18, 11.047], [7.966, 6.501, 6.255], [7.056, 2.033, 12.026], [6.405, 6.651, 10.892], [2.191, 8.858, 15.432], [3.481, 0.656, 8.418], [1.992, 3.128, 16.001], [1.668, 5.991, 7.688], [4.938, 0.493, 13.061], [1.436, 3.488, 6.389], [7.176, 10.194, 11.791], [1.962, 1.516, 15.903], [7.749, 8.847, 8.949], [9.541, 1.553, 18.959], [5.16, 0.965, 10.443], [9.372, 0.883, 12.984], [9.06, 3.06, 6.735], [9.16, 4.525, 7.379], [2.323, 1.757, 8.606], [0.09, 3.843, 11.236], [5.534, 6.758, 13.989], [1.763, 6.192, 10.703], [2.502, 4.258, 5.376], [5.231, 5.897, 5.598], [8.788, 7.838, 9.692], [9.538, 3.645, 12.446], [0.892, 1.212, 9.127], [1.892, 6.64, 9.168], [5.9, 0.76, 11.842], [0.024, 0.086, 13.833], [6.396, 6.218, 6.742], [0.324, 8.389, 11.863], [6.425, 4.864, 7.679], [9.197, 1.808, 7.768], [9.311, 3.164, 15.222], [5.918, 7.503, 7.598], [6.14, 3.351, 7.102], [2.119, 2.193, 7.053], [5.834, 2.175, 8.172], [2.959, 2.882, 9.604], [3.899, 4.96, 6.025], [6.168, 6.58, 12.513], [10.445, 3.09, 5.794], [4.702, 3.563, 6.353], [1.684, 7.527, 11.617], [5.046, 5.235, 14.368], [0.357, 5.406, 10.944], [1.213, 0.746, 17.171], [5.598, 7.867, 10.123], [2.97, 3.527, 11.113], [4.185, 3.106, 12.033], [8.985, 0.885, 10.327], [7.493, 2.953, 6.22], [3.877, 3.66, 18.766], [7.979, 7.025, 10.817], [10.05, 8.58, 10.431], [8.085, 8.41, 17.267], [9.209, 6.753, 8.586], [0.376, 6.528, 6.768], [5.028, 0.92, 8.836], [6.132, 5.379, 17.172], [9.854, 1.72, 9.25], [5.696, 10.062, 8.336], [9.309, 6.097, 7.138], [1.32, 4.409, 7.749], [8.236, 2.122, 18.171], [7.299, 10.163, 22.806], [5.661, 8.217, 18.77], [2.045, 2.427, 24.572], [5.549, 3.799, 23.097], [7.648, 6.532, 19.468], [0.733, 3.816, 18.798], [3.801, 6.382, 24.199], [5.756, 2.973, 16.102], [2.049, 3.797, 23.099], [5.858, 7.851, 16.856], [9.048, 9.049, 23.099], [2.915, 8.515, 18.482], [5.552, 5.237, 24.623], [7.176, 8.459, 20.24], [0.206, 2.681, 20.346], [7.297, 7.637, 22.615], [0.301, 6.384, 24.199], [0.296, 7.636, 22.615], [9.049, 7.678, 24.572], [5.437, 8.731, 21.114], [2.2, 7.555, 16.887], [5.551, 10.487, 24.622], [7.332, 4.18, 16.02], [9.772, 7.711, 12.882], [2.131, 6.61, 20.617], [8.983, 3.376, 20.983], [2.046, 7.677, 24.574], [1.478, 3.131, 11.685], [2.048, 9.048, 23.101], [7.301, 6.384, 24.198], [3.794, 7.636, 22.616], [9.778, 9.718, 14.988], [0.299, 1.134, 24.197], [0.299, 10.162, 22.809], [2.042, 10.385, 18.94], [6.746, 7.252, 14.99], [0.275, 9.248, 18.858], [8.771, 5.706, 16.477], [0.295, 2.385, 22.613], [7.841, 1.032, 17.044], [1.171, 1.024, 14.524], [6.909, 1.52, 20.782], [9.047, 6.83, 18.056], [9.049, 10.487, 24.623], [3.792, 2.385, 22.613], [2.358, 5.023, 19.384], [0.301, 4.913, 22.81], [2.05, 10.486, 24.623], [2.13, 3.697, 20.948], [5.546, 2.429, 24.568], [2.143, 5.527, 17.314], [3.838, 7.818, 20.285], [2.052, 5.236, 24.624], [3.799, 1.135, 24.197], [9.046, 2.429, 24.568], [3.799, 4.912, 22.809], [5.547, 7.678, 24.571], [9.049, 3.799, 23.097], [3.505, 1.035, 15.792], [7.3, 1.135, 24.196], [3.798, 10.161, 22.809], [1.784, 1.288, 20.3], [8.535, 3.611, 17.626], [5.548, 9.049, 23.098], [3.774, 2.248, 20.371], [7.294, 2.388, 22.612], [5.149, 0.901, 20.927], [0.478, 7.913, 20.48], [9.05, 5.237, 24.623], [9.119, 8.57, 20.972], [7.3, 4.914, 22.807], [5.528, 3.457, 20.982], [5.343, 9.596, 16.102], [3.808, 0.864, 18.701], [0.128, 7.472, 16.6], [10.356, 5.354, 14.402], [5.387, 1.027, 17.131], [9.204, 7.347, 14.824], [7.49, 10.368, 19.828], [4.406, 7.876, 13.795], [2.147, 9.13, 20.848], [6.802, 2.411, 18.944], [0.108, 6.44, 19.176], [7.74, 4.65, 14.013], [0.23, 4.268, 16.667], [4.105, 6.936, 16.413], [9.57, 10.138, 17.214], [4.084, 4.601, 16.37], [6.104, 5.126, 10.547], [3.697, 9.763, 14.33], [5.993, 4.146, 12.429], [6.115, 4.812, 19.379], [4.32, 6.004, 19.659]]}, "structure_after_r2SCAN": {"cell_angstrom": [10.5, 10.5, 30.0], "elements": "Si O O Si Si O O O O Si O O O Si O Si O Si O O O O Si O Si Si Si Si O O Si O O O Si Si Si Si O O O O Si O O O Si O O O O O O O O Si O O O O O O O O O Si O Si O Si O Si O O O Hf O O Hf O Hf Hf Hf O O Hf Hf O Hf O O O Hf O Hf O O O O O Hf Hf O O Hf O Hf O O O O O O Hf Hf O O Hf O O O O O Hf O Hf O O O Hf O Hf O O O Hf Hf O O Hf O O O O O O O O Dy Ce O O O O O O Dy O Dy Dy O Ce Dy Dy O", "tags": "011110101110101011011100011100110011010010000101001111111101111000100001212211212121211222211211112122212211112111122122121122222212211212112121111111111111111111111", "positions_angstrom": [[6.169, 8.598, 8.757], [0.649, 9.724, 12.682], [9.871, 3.197, 9.916], [8.168, 0.889, 11.676], [9.086, 4.051, 13.972], [3.147, 6.063, 6.998], [2.883, 5.185, 11.095], [7.966, 6.501, 6.255], [6.907, 2.0, 11.975], [6.314, 6.646, 10.896], [1.75, 8.872, 15.295], [3.481, 0.656, 8.418], [1.631, 3.225, 16.096], [1.668, 5.991, 7.688], [4.809, 0.384, 13.046], [1.436, 3.488, 6.389], [7.086, 10.156, 11.739], [1.539, 1.621, 15.854], [7.749, 8.847, 8.949], [8.897, 1.865, 18.871], [5.07, 0.94, 10.443], [9.254, 0.973, 12.834], [9.06, 3.06, 6.735], [9.16, 4.525, 7.379], [2.323, 1.757, 8.606], [-0.044, 3.9, 11.24], [5.277, 6.778, 13.952], [1.697, 6.206, 10.702], [2.502, 4.258, 5.376], [5.231, 5.897, 5.598], [8.741, 7.804, 9.701], [9.322, 3.82, 12.384], [0.892, 1.212, 9.127], [1.892, 6.64, 9.168], [5.785, 0.689, 11.848], [-0.216, 0.131, 13.77], [6.396, 6.218, 6.742], [0.215, 8.346, 11.911], [6.425, 4.864, 7.679], [9.197, 1.808, 7.768], [9.498, 2.911, 15.002], [5.918, 7.503, 7.598], [6.14, 3.351, 7.102], [2.119, 2.193, 7.053], [5.834, 2.175, 8.172], [2.884, 2.894, 9.632], [3.899, 4.96, 6.025], [6.04, 6.596, 12.527], [10.445, 3.09, 5.794], [4.702, 3.563, 6.353], [1.598, 7.528, 11.64], [4.918, 5.235, 14.426], [0.273, 5.443, 10.882], [0.658, 0.882, 17.055], [5.56, 7.88, 10.114], [2.837, 3.532, 11.146], [4.037, 3.074, 12.072], [8.885, 0.873, 10.234], [7.493, 2.953, 6.22], [3.099, 4.033, 18.78], [7.897, 6.974, 10.797], [9.967, 8.548, 10.473], [7.501, 8.551, 17.256], [9.209, 6.753, 8.586], [0.376, 6.528, 6.768], [5.028, 0.92, 8.836], [5.535, 5.721, 17.289], [9.854, 1.72, 9.25], [5.696, 10.062, 8.336], [9.309, 6.097, 7.138], [1.32, 4.409, 7.749], [7.56, 2.279, 18.034], [6.523, 10.514, 22.813], [5.101, 8.587, 18.661], [1.269, 2.778, 24.579], [4.773, 4.15, 23.104], [6.989, 6.826, 19.514], [-0.082, 4.169, 18.846], [3.025, 6.733, 24.206], [5.09, 3.205, 16.322], [1.273, 4.148, 23.106], [5.298, 7.957, 16.846], [8.272, 9.4, 23.106], [2.243, 8.808, 18.486], [4.776, 5.588, 24.63], [6.451, 8.83, 20.212], [-0.561, 2.961, 20.341], [6.521, 7.988, 22.622], [-0.475, 6.735, 24.206], [-0.48, 7.987, 22.622], [8.273, 8.029, 24.579], [4.693, 9.051, 21.084], [1.647, 7.76, 16.892], [4.774, 10.838, 24.629], [6.507, 4.565, 15.956], [9.681, 7.633, 12.922], [1.373, 6.95, 20.73], [8.186, 3.625, 20.966], [1.27, 8.028, 24.581], [1.334, 3.184, 11.721], [1.272, 9.399, 23.108], [6.524, 6.734, 24.206], [3.018, 7.987, 22.623], [9.399, 9.816, 14.861], [-0.477, 1.485, 24.204], [-0.477, 10.512, 22.816], [1.368, 10.698, 18.93], [6.415, 7.236, 15.051], [-0.416, 9.594, 18.863], [8.256, 5.823, 16.527], [-0.481, 2.736, 22.62], [7.142, 1.015, 17.102], [0.94, 1.062, 14.427], [6.212, 1.941, 20.755], [8.393, 6.978, 18.089], [8.273, 10.838, 24.63], [3.016, 2.736, 22.62], [1.514, 5.399, 19.437], [-0.476, 5.264, 22.817], [1.274, 10.837, 24.63], [1.351, 4.041, 20.954], [4.77, 2.78, 24.575], [1.396, 5.757, 17.314], [3.043, 8.136, 20.383], [1.276, 5.586, 24.631], [3.023, 1.486, 24.204], [8.27, 2.78, 24.575], [3.023, 5.263, 22.816], [4.77, 8.029, 24.578], [8.273, 4.15, 23.104], [3.06, 1.064, 15.779], [6.524, 1.486, 24.202], [3.022, 10.512, 22.816], [1.065, 1.625, 20.261], [7.901, 3.557, 17.12], [4.772, 9.4, 23.105], [3.033, 2.588, 20.364], [6.518, 2.739, 22.619], [4.44, 1.298, 20.9], [-0.277, 8.292, 20.497], [8.274, 5.588, 24.63], [8.376, 8.933, 20.974], [6.524, 5.265, 22.814], [4.778, 3.814, 20.971], [4.82, 9.684, 16.0], [3.113, 1.194, 18.686], [-0.478, 7.805, 16.625], [9.881, 5.391, 14.537], [4.782, 1.121, 17.181], [8.875, 7.403, 14.826], [6.752, 10.745, 19.874], [4.118, 7.852, 13.794], [1.401, 9.484, 20.854], [6.221, 2.768, 18.877], [-0.522, 6.777, 19.217], [7.456, 4.358, 14.09], [-0.352, 4.239, 16.635], [3.496, 7.048, 16.478], [8.995, 10.257, 17.07], [3.347, 4.696, 16.6], [5.989, 5.126, 10.554], [3.32, 9.806, 14.272], [5.863, 4.093, 12.395], [5.379, 5.221, 19.465], [3.557, 6.381, 19.653]]}, "notes_on_the_results": {"known_limit": "Where our DFT code holds a lanthanide's 4f shell in the core, it uses pslibrary's PAW files with an added f projector. That projector was set by agreement with VASP, so a repeat in VASP isn't wholly independent. "}, "run_times": ["melt and quench of 2 cells with the learned potential PET-MAD, 64 runs (165 atoms): 2,135 to 6,013 s each on 4 vCPUs (AMD EPYC, Intel Xeon).", "r²SCAN relaxation in our DFT code, 128 runs (165 atoms): 300 to 4,334 s each on 16 vCPUs (AMD EPYC, Intel Xeon).", "HSE06 single point in our DFT code, 4 runs (165 atoms): 596 to 1,143 s each on 16 vCPUs (AMD EPYC, Intel Xeon)."]}